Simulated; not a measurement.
{"formula": "SrCa3", "space_group": "C2/m", "property": "plasma frequency and Fermi velocity", "method": {"name": "r²SCAN", "program": "The DFT code and BoltzTraP2 26.3.1", "known_error": "In our tests on 28 metals, its plasma frequencies missed the measured ones by 13% in the median and were mostly too high, most of all in the magnets Fe and FeSn, at 1.7 and 2.6 times the measured."}, "notes": ["BoltzTraP2 interpolated the bands from 861 irreducible k-points. The sums over the Fermi surface are at 300 K, without spin–orbit coupling. The plasma frequency is Drude's, unscreened. All electrons are taken to have one mean free path λ, which isn't calculated. Correlations that make electrons heavier are left out.", "These are the figures of the magnetic order that is given, and can change much with that order."], "structure": {"cell": {"a": 13.358, "b": 4.038, "c": 6.987, "beta": 100.13}, "sites": [["Sr", "2a", 0, 0, 0], ["Ca", "2d", 0, 0.5, 0.5], ["Ca", "4i", 0.2468, 0, 0.7444]], "relaxed_in": "r²SCAN", "starting_structure": "a calculated one from the Alexandria database"}, "values": {"plasma_frequency_eV": 1.04, "rms_fermi_velocity_1e5_m_per_s": 2.28, "resistivity_times_mean_free_path_1e-16_ohm_m2": 116, "lowest_plasma_frequency_eV": 0.98, "highest_plasma_frequency_eV": 1.08, "resistivity_times_mean_free_path_along_best_axis_1e-16_ohm_m2": 105, "resistivity_times_mean_free_path_along_worst_axis_1e-16_ohm_m2": 129}, "ground_state": {"method": "r²SCAN", "program": "dft", "energy_above_hull_meV_per_atom": null, "magnetic_order": "antiferromagnetic"}, "notes_on_the_results": {"notes": ["The plasma frequency is 1.08 eV along b, 1.05 at 18° from the normal to the ab plane and 0.98 at 18° from a, with a root mean square of 1.04. On their own k-mesh, these sums have 0.37 states per eV and atom at the Fermi level.", "The resistivity times λ is 105 × 10⁻¹⁶ Ω m² along b, 117 at 22° from the normal to the ab plane and 129 at 3° from [10−1], with a harmonic mean of 116.", "The remaining notes are on the crystal's structure and ground state.", "The spin density's absolute value adds up to 1.95 μB per formula unit, and the moments within atomic spheres, without their signs, to 0.00. Before it's relaxed, this state lies 28 meV per atom below the one without spin. Another pattern of the spins is too close in energy to rank, so the pattern is in doubt, and with it the bands near the Fermi level. DFT often gives a metal weak moments that the real one lacks, so this one's may not be real.", "The energy above the hull has no value, since the competing phases weren't searched for spins that no one atom holds, which could lower them too."]}, "run_times": {"this_property": ["r²SCAN single point with band energies, 5 runs (4 atoms, 1,250 k-points, spin-polarised): from 6.5 min (bands at 320 k-points) to 15 min (bands at 861 k-points) on 4 vCPUs (Intel Xeon), summing to 44 min.", "BoltzTraP2, band interpolation and Boltzmann transport, 3 runs (4 atoms, 12 bands): from 4 s (121 irreducible k-points) to 7 s (861 irreducible k-points) on 4 vCPUs, summing to 16 s.", "Together these used 3.0 vCPU-hours."]}}